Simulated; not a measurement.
{"material": "amorphous SiO₂/largely crystalline HfO₂ with an oxide layer of 50% In and 50% Nb, at 10.9×10¹⁴ cations/cm²", "family": "thinner and thicker dipole layers between amorphous silica and largely crystalline hafnia", "design": {"dopant": "Nb", "codopant": "In", "share": 50, "cations": 12}, "added_cations_1e14_per_cm2": {"In": 5.44, "Nb": 5.44}, "method": "Learned potentials made this structure. NEP89 quenched the two films, and PET-MAD relaxed them, and then, with every mass set to 25 u, melted the middle of the stack at 5000 K, held it at 3200 K for 4.5 ps, cooled it to 1400 K in 9 ps and then to 100 K, and relaxed it. r²SCAN at 500 eV (PAW, Γ point, dipole correction) then relaxed it for up to 12 steps, towards 0.12 eV/Å. Atoms tagged 0 stayed where the potentials put them, and those tagged 2 moved as one body. The undoped stacks' and crystalline oxides' values were calculated beforehand in the DFT code, with the same PAW files. A threshold shift is the vacuum step of a blank, which is the same stack with a layer of HfO₂, less this stack's. The blank's layer has as many cations as this one. What HSE06 adds to the blank is taken from a blank with eight. No cell was tested for whether bonds still join the silica to the hafnia.", "check_against_measurements": "At this dose the method failed its check. With La, Al and Y, mean shifts from the blank were 0.37 V off, where predicting no shift gives 0.29, though the three came out in the measured order. From the stack with no layer, which wasn't the check's zero, they were 0.20 V off. The measured values were interpolated or scaled from other doses, and the other elements and quantities are unchecked at this one. No measured shift was compared for In. No measured shift was compared for Nb.", "limits": "There is no silicon channel, gate metal or fixed charge, and the layer was put at the interface by hand. The potentials have no explicit long-range electrostatics. PET-MAD's energies favour large dipoles more than r²SCAN's do, so it probably exaggerates differences between layers. The slab's free faces can set its gap. The melt's height is fixed by an assumed volume for each oxide, which the added thickness mostly repeats.", "note": "This is one small glass. Its step scatters from glass to glass by 0.6 to 1.2 V, depending on the layer, so only the mean of many is a prediction. A state's shares are as the DFT code divides it among the atoms, and another division would give other shares.", "zero_of_the_shifts": "The blank only adds HfO₂ to HfO₂, which should shift nothing, yet its vacuum step lies 0.41 ± 0.05 V from that of the stack with no layer, for an unknown cause. So the zero of these shifts is unsure by about that much, and those from the blank were mostly more negative than the measured ones. This layer's mean shift is negative from the blank and positive from the stack with no layer, so the calculation doesn't show which way it moves a threshold.", "threshold_shift_of_all_cells_V": {"mean": -0.185, "standard_error": 0.071, "cells": 127, "mean_from_the_stack_with_no_layer": 0.226}, "r2SCAN": {"vacuum_step_hafnia_less_silica_eV": -0.479, "slab_gap_eV": 2.796, "highest_filled_state_shares": {"Si": 0.0, "O": 0.95, "Hf": 0.04, "In": 0.0, "Nb": 0.0}, "lowest_empty_state_shares": {"Si": 0.01, "O": 0.32, "Hf": 0.01, "In": 0.05, "Nb": 0.61}, "threshold_shift_V": -1.343, "largest_force_left_eV_per_angstrom": 0.106, "dopants": {"In": {"effective_coordination_number": 5.14, "oxygen_bond_angstrom": 2.153, "share_of_its_oxygens_on_Si": 0.27, "share_of_its_oxygens_on_Hf": 0.65}, "Nb": {"effective_coordination_number": 4.95, "oxygen_bond_angstrom": 1.94, "share_of_its_oxygens_on_Si": 0.28, "share_of_its_oxygens_on_Hf": 0.36}}, "Si_O_Si_bridges": 43, "oxygens_on_one_Si": 10, "O_O_bonds": 0}, "structure_from_the_learned_potentials": {"cell_angstrom": [10.5, 10.5, 31.0], "elements": "Si Si Si O O O O O Si O O O O O O O O O Si O Si O O O Si O O O O O Si O Si O O Si Si O Si Si Si O O O Si O O O Si O O Si O Si Si O O O O O O O O Si O O O Si Si O Si Si Hf O O Hf Hf O Hf O O O O O O Hf O Hf O Hf Hf O O Hf Hf O O O O Hf O O Hf O O O O Hf Hf Hf O Hf O O O O O Hf O O O O O Hf O Hf Hf O Hf O O O Hf O Hf O O O O O Hf O O O O O O O In O Nb O Nb Nb O O O O In O In O Nb O O In O O Nb O In In O O O O O Nb O O", "tags": "101000110010010110110100101010110101100011110110011011010001100101011000122122212221121222221212122211121121112211112121112121221111222221211121111111111111111111111111111111111111", "positions_angstrom": [[6.096, 9.434, 10.769], [5.356, 6.507, 5.96], [5.546, 1.577, 9.243], [4.18, 5.397, 5.799], [1.628, 4.806, 5.728], [1.114, 8.47, 7.894], [6.351, 2.266, 14.151], [4.95, 3.7, 12.53], [8.049, 5.33, 6.172], [6.78, 2.412, 8.625], [9.742, 3.757, 14.281], [6.089, 2.103, 6.108], [2.906, 4.525, 8.023], [1.466, 1.313, 16.865], [0.042, 10.028, 6.096], [8.208, 0.996, 12.96], [4.326, 4.982, 10.175], [6.75, 5.894, 5.367], [3.095, 5.558, 9.24], [4.309, 6.581, 16.126], [1.043, 8.726, 6.302], [5.57, 8.156, 9.866], [2.514, 9.02, 5.743], [9.442, 9.755, 8.428], [0.063, 1.593, 9.654], [4.476, 9.098, 7.646], [5.079, 9.694, 12.008], [7.927, 3.803, 6.68], [2.462, 9.957, 12.358], [8.487, 1.21, 6.877], [8.776, 0.122, 11.704], [4.763, 2.342, 10.401], [0.017, 8.71, 9.052], [10.37, 3.164, 9.835], [3.513, 2.834, 6.086], [0.045, 9.291, 15.352], [9.469, 4.062, 10.829], [0.571, 7.324, 5.642], [4.574, 1.642, 6.46], [4.758, 7.742, 8.48], [4.8, 2.652, 13.81], [1.26, 1.019, 10.584], [6.104, 0.192, 9.782], [7.655, 9.442, 11.357], [0.358, 5.767, 6.081], [9.179, 0.98, 10.36], [0.949, 8.994, 10.332], [5.62, 6.753, 7.543], [9.351, 6.058, 8.606], [1.829, 5.725, 10.244], [8.82, 5.102, 9.8], [4.083, 9.208, 6.066], [2.592, 3.528, 11.418], [1.695, 4.862, 11.593], [9.804, 0.37, 7.3], [9.654, 7.413, 9.404], [4.896, 7.964, 5.341], [0.142, 5.61, 7.701], [4.504, 1.344, 8.064], [10.222, 10.063, 12.262], [4.103, 9.286, 14.404], [0.369, 1.413, 8.004], [4.37, 0.25, 5.642], [4.194, 3.646, 11.112], [9.456, 5.36, 5.345], [2.071, 5.559, 13.032], [3.315, 7.041, 8.647], [3.92, 10.175, 13.057], [1.148, 10.133, 11.454], [8.207, 6.273, 7.492], [3.06, 4.377, 6.4], [7.349, 2.369, 7.089], [8.044, 4.915, 21.602], [9.861, 5.22, 25.603], [6.364, 8.027, 25.658], [6.371, 7.79, 20.322], [1.115, 9.178, 25.227], [9.863, 10.47, 25.604], [8.112, 3.928, 25.232], [4.269, 3.577, 14.999], [1.113, 7.708, 23.837], [1.111, 5.184, 23.645], [2.862, 5.221, 25.598], [0.364, 9.123, 16.96], [1.227, 1.267, 19.848], [2.863, 1.345, 24.128], [6.307, 4.73, 17.228], [8.115, 9.177, 25.232], [6.36, 2.778, 25.659], [6.362, 1.341, 24.134], [1.112, 3.928, 25.226], [8.11, 2.457, 23.845], [9.702, 3.767, 21.711], [2.864, 6.595, 24.128], [8.114, 10.294, 21.498], [4.621, 10.434, 23.646], [6.32, 1.096, 22.015], [2.864, 8.031, 25.654], [4.618, 5.185, 23.647], [4.613, 3.928, 25.229], [6.38, 9.163, 21.788], [2.851, 6.244, 22.086], [1.266, 10.31, 21.482], [8.114, 7.708, 23.842], [4.456, 6.593, 19.916], [2.84, 3.857, 21.406], [8.112, 5.181, 23.648], [4.535, 5.132, 21.508], [9.844, 7.57, 20.315], [1.004, 5.22, 18.214], [4.615, 7.709, 23.84], [9.861, 1.342, 24.131], [2.902, 9.07, 21.292], [9.966, 1.121, 21.851], [10.386, 3.675, 17.13], [6.24, 6.448, 21.949], [8.112, 10.432, 23.649], [5.14, 8.632, 15.943], [6.362, 5.218, 25.606], [8.168, 8.873, 19.987], [2.862, 1.0, 22.054], [6.346, 3.917, 21.814], [1.111, 10.434, 23.644], [9.8, 2.401, 20.221], [9.866, 8.03, 25.655], [3.129, 8.166, 19.438], [4.616, 9.178, 25.229], [1.111, 2.457, 23.837], [1.178, 5.05, 21.545], [6.666, 7.054, 18.292], [8.031, 1.363, 20.174], [4.899, 4.027, 19.704], [6.364, 6.592, 24.132], [4.613, 2.459, 23.839], [9.862, 6.593, 24.13], [6.363, 10.468, 25.607], [2.864, 10.471, 25.597], [0.694, 3.915, 19.745], [2.861, 2.781, 25.652], [1.136, 6.473, 20.084], [4.622, 10.394, 21.464], [8.036, 6.39, 20.206], [9.863, 2.78, 25.656], [9.847, 6.36, 21.97], [3.64, 8.897, 17.355], [8.354, 3.439, 11.819], [1.119, 5.822, 15.951], [4.531, 1.305, 19.949], [3.003, 2.7, 19.686], [9.69, 6.28, 18.411], [0.697, 0.192, 18.135], [7.307, 4.881, 14.107], [8.003, 3.148, 13.702], [0.07, 2.421, 15.847], [10.199, 0.365, 15.111], [4.894, 9.117, 19.736], [9.767, 6.263, 13.788], [2.724, 4.04, 18.071], [6.272, 2.485, 20.272], [6.512, 9.968, 16.034], [2.313, 7.654, 16.198], [1.428, 3.293, 14.859], [7.83, 5.595, 18.274], [8.533, 2.21, 15.45], [9.029, 8.643, 15.032], [5.554, 5.148, 15.274], [4.044, 1.271, 13.413], [2.455, 6.698, 18.05], [0.736, 5.071, 14.317], [10.063, 9.1, 21.621], [4.388, 5.333, 18.083], [7.981, 0.25, 14.97], [6.462, 7.334, 14.788], [1.158, 9.197, 19.446], [8.054, 3.994, 19.495], [8.482, 5.947, 16.34], [0.122, 4.606, 11.864], [8.287, 6.822, 14.819], [1.24, 8.496, 14.661], [9.662, 1.075, 18.225]]}, "structure_after_r2SCAN": {"cell_angstrom": [10.5, 10.5, 31.0], "elements": "Si Si Si O O O O O Si O O O O O O O O O Si O Si O O O Si O O O O O Si O Si O O Si Si O Si Si Si O O O Si O O O Si O O Si O Si Si O O O O O O O O Si O O O Si Si O Si Si Hf O O Hf Hf O Hf O O O O O O Hf O Hf O Hf Hf O O Hf Hf O O O O Hf O O Hf O O O O Hf Hf Hf O Hf O O O O O Hf O O O O O Hf O Hf Hf O Hf O O O Hf O Hf O O O O O Hf O O O O O O O In O Nb O Nb Nb O O O O In O In O Nb O O In O O Nb O In In O O O O O Nb O O", "tags": "101000110010010110110100101010110101100011110110011011010001100101011000122122212221121222221212122211121121112211112121112121221111222221211121111111111111111111111111111111111111", "positions_angstrom": [[6.005, 9.45, 10.836], [5.356, 6.507, 5.96], [5.52, 1.616, 9.259], [4.18, 5.397, 5.799], [1.628, 4.806, 5.728], [1.114, 8.47, 7.894], [6.153, 2.171, 14.073], [4.776, 3.677, 12.567], [8.049, 5.33, 6.172], [6.78, 2.412, 8.625], [9.49, 3.778, 14.086], [6.089, 2.103, 6.108], [2.906, 4.525, 8.023], [1.14, 1.63, 16.725], [0.042, 10.028, 6.096], [8.029, 1.074, 12.831], [4.242, 5.043, 10.233], [6.75, 5.894, 5.367], [3.044, 5.574, 9.236], [3.894, 6.687, 15.921], [1.043, 8.726, 6.302], [5.511, 8.185, 9.886], [2.514, 9.02, 5.743], [9.442, 9.755, 8.428], [0.005, 1.596, 9.646], [4.476, 9.098, 7.646], [5.014, 9.665, 12.11], [7.927, 3.803, 6.68], [2.386, 9.929, 12.326], [8.487, 1.21, 6.877], [8.669, 0.156, 11.662], [4.711, 2.435, 10.359], [0.017, 8.71, 9.052], [10.287, 3.166, 9.806], [3.513, 2.834, 6.086], [-0.275, 9.547, 15.116], [9.364, 4.059, 10.783], [0.571, 7.324, 5.642], [4.574, 1.642, 6.46], [4.758, 7.742, 8.48], [4.601, 2.607, 13.844], [1.184, 1.037, 10.602], [6.002, 0.246, 9.892], [7.582, 9.431, 11.35], [0.358, 5.767, 6.081], [9.104, 0.982, 10.303], [0.913, 9.01, 10.339], [5.62, 6.753, 7.543], [9.351, 6.058, 8.606], [1.726, 5.732, 10.171], [8.757, 5.118, 9.758], [4.083, 9.208, 6.066], [2.477, 3.563, 11.386], [1.586, 4.906, 11.544], [9.804, 0.37, 7.3], [9.659, 7.41, 9.399], [4.896, 7.964, 5.341], [0.142, 5.61, 7.701], [4.504, 1.344, 8.064], [10.112, 10.103, 12.229], [3.86, 9.204, 14.471], [0.369, 1.413, 8.004], [4.37, 0.25, 5.642], [4.085, 3.677, 11.12], [9.456, 5.36, 5.345], [1.906, 5.67, 12.948], [3.315, 7.041, 8.647], [3.79, 10.109, 13.133], [1.063, 10.146, 11.468], [8.207, 6.273, 7.492], [3.06, 4.377, 6.4], [7.349, 2.369, 7.089], [7.489, 5.491, 21.319], [9.3, 5.791, 25.309], [5.803, 8.598, 25.364], [5.827, 8.333, 20.029], [0.554, 9.749, 24.933], [9.302, 11.041, 25.31], [7.551, 4.498, 24.938], [4.118, 3.57, 15.02], [0.552, 8.279, 23.543], [0.55, 5.754, 23.351], [2.301, 5.791, 25.305], [0.078, 9.411, 16.718], [0.54, 1.743, 19.552], [2.302, 1.915, 23.835], [5.903, 5.119, 17.072], [7.554, 9.748, 24.938], [5.799, 3.348, 25.365], [5.801, 1.912, 23.84], [0.551, 4.499, 24.933], [7.549, 3.027, 23.551], [9.115, 4.303, 21.528], [2.303, 7.165, 23.835], [7.577, 10.822, 21.213], [4.06, 11.004, 23.352], [5.782, 1.627, 21.707], [2.303, 8.601, 25.36], [4.057, 5.755, 23.353], [4.052, 4.498, 24.935], [5.853, 9.693, 21.492], [2.344, 6.814, 21.77], [0.664, 10.834, 21.226], [7.552, 8.278, 23.549], [3.967, 6.987, 19.59], [2.291, 4.408, 21.132], [7.551, 5.752, 23.355], [4.015, 5.614, 21.233], [9.329, 8.153, 19.992], [0.466, 5.685, 17.925], [4.054, 8.279, 23.547], [9.3, 1.912, 23.838], [2.28, 9.607, 21.024], [9.385, 1.677, 21.618], [9.905, 4.027, 16.966], [5.705, 6.992, 21.657], [7.551, 11.002, 23.355], [5.026, 8.639, 16.161], [5.801, 5.789, 25.312], [7.624, 9.396, 19.678], [2.279, 1.571, 21.718], [5.826, 4.444, 21.515], [0.55, 11.004, 23.351], [9.242, 3.009, 20.036], [9.305, 8.6, 25.361], [2.532, 8.469, 19.239], [4.056, 9.749, 24.936], [0.55, 3.028, 23.544], [0.657, 5.643, 21.27], [6.112, 7.64, 17.797], [7.548, 1.867, 19.814], [4.362, 4.426, 19.46], [5.803, 7.162, 23.839], [4.052, 3.029, 23.545], [9.301, 7.164, 23.836], [5.802, 11.039, 25.314], [2.303, 11.041, 25.303], [0.109, 4.501, 19.551], [2.3, 3.351, 25.359], [0.692, 7.064, 19.812], [4.033, 10.869, 21.185], [7.4, 6.911, 19.833], [9.302, 3.35, 25.362], [9.283, 6.913, 21.62], [3.33, 9.073, 17.241], [8.177, 3.487, 11.688], [0.666, 6.162, 15.691], [3.995, 1.732, 19.661], [2.42, 3.084, 19.524], [9.198, 6.811, 18.19], [0.172, 0.532, 17.85], [6.975, 4.924, 13.937], [7.709, 3.262, 13.555], [-0.368, 2.675, 15.794], [9.862, 0.617, 14.904], [4.265, 9.532, 19.561], [9.351, 6.296, 13.545], [2.128, 4.419, 17.912], [5.743, 2.942, 19.996], [6.26, 10.074, 15.956], [2.108, 7.977, 15.821], [1.13, 3.6, 14.868], [7.336, 6.061, 18.006], [8.158, 2.452, 15.362], [8.731, 8.823, 14.836], [5.214, 5.318, 15.049], [3.847, 1.225, 13.464], [1.933, 7.085, 17.733], [0.444, 5.204, 14.14], [9.441, 9.65, 21.388], [3.824, 5.633, 17.821], [7.626, 0.48, 14.873], [6.146, 7.365, 14.633], [0.468, 9.62, 19.259], [7.628, 4.513, 19.244], [8.151, 6.135, 16.141], [0.015, 4.613, 11.816], [8.007, 7.026, 14.604], [0.908, 8.769, 14.388], [9.146, 1.388, 17.531]]}, "run_times": ["melt and quench of 2 cells with the learned potential PET-MAD, 64 runs (180 atoms): 2,372 to 5,645 s each on 4 vCPUs (AMD EPYC, Intel Xeon).", "r²SCAN relaxation, 128 runs (180 atoms): 135 to 1,018 s each on 16 vCPUs (AMD EPYC, Intel Xeon).", "HSE06 single point, 4 runs (180 atoms): 771 to 895 s each on 16 vCPUs (AMD EPYC)."]}